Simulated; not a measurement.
{"title": "Re dissolved in V₂N", "series": ["Guests in V₂N, between the sites", "Guests in V₂N, on the V site", "Re in conducting nitrides, between the sites", "Re in conducting nitrides, on a metal's site"], "method": "Plane-wave PAW DFT in our DFT code, in a neutral periodic cell of the ideal crystal, of fixed size, at 0 K, with no zero-point energy or spin–orbit coupling. The learned potentials PET-MAD-S 1.6 and PET-OMat-S 1.0 proposed starting structures, and give none of the values. r²SCAN relaxed them with quicker settings: a 2×2×2 k-mesh, a smearing of 0.2 eV, coarser grids, larger cores for a host's late metals, and plane waves that fade out around 390 eV. r²SCAN's energies are single points at those structures, on a 6×6×6 mesh (interpolated from a coarser one) with that cutoff at 510 eV and a search for lower electronic and magnetic states, and are extrapolated from a smearing of 0.1 eV to none. PBEsol, RPBE and optB86b-vdW gave single points on the coarse mesh, with spin only where r²SCAN has moments and with those structures stretched to each one's own lattice, and take r²SCAN's correction for the mesh.", "definitions": "A solution energy is that of putting one guest atom in the crystal, and is positive where that costs energy. The guest comes from hexagonal close-packed Re. A removed host atom goes to a reservoir at either of two limits. Each is where the host meets that pure element (body-centred cubic V; N₂ gas) or, if that comes first, where the other element's vacancies cost nothing. Each method has its own limits, which are named as in r²SCAN. These are outer bounds, which ignore antisites, the host's other compounds and any that the guest would form. A relaxation volume is by how much the defect would swell the crystal at a fixed shape (which the bulk modulus also assumes), from the cell's pressure. The strain energy is roughly what that swelling would take off the solution energy, and hasn't been taken off. A route's highest saddle includes the making of any vacancy, and so is its activation energy in equilibrium, along its easiest direction. Routes and sites that aren't listed aren't compared, and may be lower.", "known_errors": "These solution energies haven't been checked against measurements. Interstitials' barriers in compounds haven't been checked against measurements. In compounds, activation energies were on average 51% off the measured ones, and 9 of 10 were too high. That misses our mark for the values. In tests, a final mesh 1.6 times as dense moved 9 solution energies by 0.03 eV on average (0.9% of their size, and 0.06 eV at most). Cells of twice the size moved 15 solution energies by 0.05 eV on average (1.4% of their size, and 0.19 eV at most). VASP in our DFT code's place moved 9 solution energies by 0.01 eV on average (0.3% of their size, and 0.03 eV at most).", "doubts": ["Some of these results are doubtful; see the notes after them."], "host": {"name": "V₂N", "structure": "ε-Fe₂N type, a hexagonal metal with half its octahedral holes filled", "space_group": "P-31m (162)", "r²SCAN lattice constants, Å": [4.876, 4.876, 4.515], "r²SCAN bulk modulus, GPa": 287, "supercell": "108 sites, at least 10.75 Å from their images", "formation energy, eV per atom": {"r²SCAN": -1.1, "PBEsol": -1.12, "RPBE": -0.85, "optB86b-vdW": -1.1}, "r²SCAN mean Bader charges, e": {"V": 0.89, "N": -1.79}, "r²SCAN chemical potentials, in eV from the pure elements'": {"V-rich": {"V": 0.0, "N": -3.29}, "N-rich": {"V": -1.64, "N": 0.0}}}, "sites": {"on the V site": {"solution energy, eV": {"against pure V": {"r²SCAN": 1.82, "PBEsol": 1.71, "RPBE": 1.68, "optB86b-vdW": 1.7}, "V-rich": {"r²SCAN": 1.82, "PBEsol": 1.71, "RPBE": 1.68, "optB86b-vdW": 1.7}, "N-rich": {"r²SCAN": 0.18, "PBEsol": 0.03, "RPBE": 0.41, "optB86b-vdW": 0.06}}, "agreement": "r²SCAN, PBEsol, RPBE and optB86b-vdW put its value against pure V from 1.68 to 1.82 eV, a spread of 8% of r²SCAN's value.", "in r²SCAN": {"guest's nearest atoms' distances, Å": {"N": [2.0, 2.05, 2.05]}, "guest's Bader charge, e": -0.08, "guest's Bader volume, Å³": 17.1, "guest's moment, μB": 0.0, "relaxation volume, Å³": 2.2, "those distances in the perfect crystal, Å": {"N": [1.98, 1.98, 1.98]}, "guest's distance from the site, Å": 0.05, "largest move of a host atom, Å": 0.06, "strain energy of the fixed cell, eV": 0.0, "atoms around the guest (x y z from it, Å)": "N -0.82 1.42 1.15; N -0.81 -1.46 -1.19; N 1.67 -0.03 -1.19; V 0.82 -1.42 2.22; V -1.62 -0.05 2.23; V 0.85 1.38 2.23; V -2.40 -1.42 0.01; V 2.43 1.37 0.01; V -2.44 1.38 0.00; V 0.03 2.80 0.00; V -1.62 -0.04 -2.31; V 0.84 1.39 -2.31; V 0.00 -2.84 -0.01; V 2.46 -1.42 -0.01; V 0.83 -1.43 -2.33; N -3.23 -0.03 -1.15; N 1.65 2.78 -1.15; N 1.64 -2.84 1.10"}}, "added, as an interstitial": {"solution energy, eV": {"r²SCAN": 6.09, "PBEsol": 6.19, "RPBE": 5.85, "optB86b-vdW": 5.89}, "agreement": "r²SCAN, PBEsol, RPBE and optB86b-vdW put it from 5.85 to 6.19 eV, a spread of 6% of r²SCAN's value.", "in r²SCAN": {"form": "The guest lies off the sites, 1.2 Å from the nearest. Empty or shared sites: N (1.2 Å from the guest), V (1.4 Å from the guest). An atom of V (2.1 Å from the guest) lies off the sites, 1.91 Å from an atom of N. An atom of N (3.3 Å from the guest) lies off the sites, 1.95 Å from an atom of V.", "guest's nearest atoms' distances, Å": {"V": [2.15, 2.2, 2.25, 2.64, 2.68, 2.69]}, "guest's Bader charge, e": -1.49, "guest's Bader volume, Å³": 20.0, "guest's moment, μB": 0.0, "relaxation volume, Å³": 19.5, "atoms around the guest (x y z from it, Å)": "V -2.11 -0.30 -0.23; V 1.45 1.65 0.13; V 1.32 -1.81 -0.16; V -0.60 1.34 2.19; V -0.67 1.30 -2.24; V -0.67 -1.48 2.15; V -0.66 -1.52 -2.25; V 1.78 -0.12 2.16; V 1.81 -0.11 -2.22; N -2.39 1.35 -1.24; N 0.19 2.80 1.10; V -1.46 2.66 -0.03; N -2.39 -1.60 1.13; N 0.17 -2.99 -1.21; V -1.43 -2.94 -0.02; N 2.74 1.32 -1.25; N 2.71 -1.53 1.11; N 0.17 -0.10 -3.30; N 0.17 -0.11 3.33", "strain energy of the fixed cell, eV": 0.3}}}, "compared": {"V-rich": {"lowest of these sites": {"r²SCAN": "V site", "PBEsol": "V site", "RPBE": "V site", "optB86b-vdW": "V site"}, "each route's highest saddle over the guest on its lowest site, eV": {"as an interstitial": {"r²SCAN": 5.98, "PBEsol": 6.13, "RPBE": 5.85, "optB86b-vdW": 5.8}, "by V vacancies": {"r²SCAN": 5.12, "PBEsol": 5.36, "RPBE": 4.77, "optB86b-vdW": 5.09}}, "lowest of these routes": {"r²SCAN": "by V vacancies", "PBEsol": "by V vacancies", "RPBE": "by V vacancies", "optB86b-vdW": "by V vacancies"}}, "N-rich": {"lowest of these sites": {"r²SCAN": "V site", "PBEsol": "V site", "RPBE": "V site", "optB86b-vdW": "V site"}, "each route's highest saddle over the guest on its lowest site, eV": {"as an interstitial": {"r²SCAN": 7.62, "PBEsol": 7.82, "RPBE": 7.12, "optB86b-vdW": 7.44}, "by V vacancies": {"r²SCAN": 3.48, "PBEsol": 3.68, "RPBE": 3.5, "optB86b-vdW": 3.45}}, "lowest of these routes": {"r²SCAN": "by V vacancies", "PBEsol": "by V vacancies", "RPBE": "by V vacancies", "optB86b-vdW": "by V vacancies"}}}, "notes_on_the_results": {"doubts": ["The route by V vacancies has doubts, which its own record lists."]}, "run_times": ["r²SCAN relaxation of the perfect supercell, in our DFT code (108 atoms): 55 s on 16 vCPUs (AMD EPYC).", "r²SCAN single points at the full cutoff, on the fine mesh with a search for lower electronic states, and on the coarse mesh, in our DFT code (108 atoms): 657 s on 16 vCPUs (AMD EPYC).", "single points in PBEsol, RPBE, optB86b-vdW, in our DFT code (108 atoms): 103 s on 8 vCPUs (AMD EPYC).", "relaxations of a reference crystal or molecule in each functional, in our DFT code, 8 runs (1 to 9 atoms): 7 to 49 s each on 8 vCPUs (AMD EPYC).", "a search for single sites' forms with the learned potential PET-MAD-S 1.6, which only proposes structures (108 atoms): 83 s on 4 vCPUs (AMD EPYC).", "r²SCAN relaxations of one site, in our DFT code (108 atoms): 199 s on 8 vCPUs (AMD EPYC 9755).", "r²SCAN single points at the full cutoff, on the fine mesh with a search for lower electronic states, and on the coarse mesh, in our DFT code, 8 runs (108 to 109 atoms): 35 to 50 s each on one H100.", "single points in PBEsol, RPBE, optB86b-vdW, in our DFT code, 2 runs (108 to 109 atoms): 12 to 35 s each on one H100.", "a search for forms and paths with the learned potential PET-MAD-S 1.6, which only proposes structures (109 atoms): 3,325 s on 8 vCPUs (AMD EPYC).", "a stretch of the search for the lowest path, which is many r²SCAN relaxations and elastic bands, in our DFT code (109 atoms): 933 s on one H100."]}